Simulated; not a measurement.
{"formula": "Sc2Zn3Ga", "space_group": "Fmmm", "property": "Bader charges", "method": {"name": "r²SCAN, with Bader's analysis of the density", "program": "our DFT code", "known_error": "In our tests on over 100 crystals, our DFT code's and VASP's mean charges of an element differed by 0.01 e in the median, and by about 0.3 e at most, in perchlorates, where our DFT code's match a calculation with all the electrons."}, "notes": ["A Bader charge is not an oxidation state: in a salt it's usually smaller, and in an alloy it also counts how the atoms share the space.", "Our own script averages the atoms' charges, and gives any maximum of the density on a bond between two like atoms of a non-metal or metalloid to those atoms.", "Electrons between the atoms, as in an electride, count as an atom's unless the density has a maximum there."], "caution": "The crystal's structure or ground state is in some doubt; see the notes after the results.", "structure": {"cell": {"a": 6.444, "b": 8.599, "c": 14.887}, "sites": [["Sc", "8f", 0.25, 0.25, 0.25], ["Sc", "8g", 0.2478, 0, 0], ["Zn", "8i", 0, 0, 0.1659], ["Zn", "16m", 0, 0.2495, 0.0828], ["Ga", "8i", 0, 0, 0.3339]], "relaxed_in": "r²SCAN", "starting_structure": "a calculated one from the Alexandria database"}, "values": {"mean_charges_e": {"Sc": 1.49, "Zn": -0.68, "Ga": -0.93}, "mean_basin_volumes_Å3": {"Sc": 11.9, "Zn": 19.1, "Ga": 21.8}}, "ground_state": {"method": "r²SCAN", "program": "our DFT code", "energy_above_hull_meV_per_atom": 15, "magnetic_order": "ferromagnetic", "kind_of_order_is_decided_in_this_method": false}, "notes_on_the_results": {"notes": ["The remaining notes are on the crystal's structure and ground state.", "The magnetic order is undecided, since the lowest states are too close to rank with confidence. DFT often gives a metal weak moments that the real one lacks, so this one's may not be real."]}, "run_times": {"this_property": ["Our DFT code, r²SCAN single point with Bader charges (12 atoms, 504 k-points, spin-polarised): 46 s on 16 vCPUs (AMD EPYC)."]}}